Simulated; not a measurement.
{"formula": "YRuZn2", "space_group": "P2_1/m", "property": "electric field gradients and quadrupole couplings", "method": {"name": "r²SCAN", "program": "dft", "known_error": "In our tests on 74 crystals, 83 quadrupole couplings of various elements lay typically 10% from the measured ones, and within 25% four times in five, though small ones can be far off."}, "notes": ["The gradients are for atoms at rest. Vzz is the tensor's principal value of largest size. A coupling is the size of eQVzz/h, for the isotope's tabulated quadrupole moment Q (Stone, IAEA, INDC(NDS)-0833, 2021)."], "caution": "Some of these results are doubtful; see the notes after them.", "structure": {"cell": {"a": 4.441, "b": 6.519, "c": 5.149, "beta": 109.16}, "sites": [["Y", "2e", 0.057, 0.25, 0.1556], ["Ru", "2e", 0.8607, 0.25, 0.6005], ["Zn", "4f", 0.4041, 0.0563, 0.7236]], "relaxed_in": "r²SCAN", "starting_structure": "a calculated one from the Alexandria database"}, "values": {"sites": {"Y": {"Vzz_1e21_V_per_m2": 2.37, "asymmetry": 0.35}, "Ru": {"Vzz_1e21_V_per_m2": 11.3, "asymmetry": 0.36, "isotope": "101Ru", "quadrupole_coupling_size_MHz": 126, "highest_NQR_line_MHz": 36.9}, "Zn": {"Vzz_1e21_V_per_m2": 3.69, "asymmetry": 0.82, "Vzz_axis": "towards a neighbouring Zn", "isotope": "67Zn", "quadrupole_coupling_size_MHz": 10.9, "highest_NQR_line_MHz": 2.97}}}, "ground_state": {"method": "r²SCAN", "program": "dft", "energy_above_hull_meV_per_atom": 63, "magnetic_order": "none"}, "notes_on_the_results": {"notes": ["At Y and Ru, a coarser mesh of k-points may change the gradient by up to a quarter, or by 0.04 × 10²¹ V/m² where it is small.", "Where the asymmetry is near 1, Vzz's sign and axis say little."]}, "run_times": {"this_property": ["r²SCAN single point with electric field gradients, 2 runs (8 atoms): 14 s (1,344 k-points) and 28 s (2,816 k-points) on 16 vCPUs (AMD EPYC)."]}}